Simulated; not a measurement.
{"step": "TaH3Cp2* → TaH2Cp2* + H*", "abbreviations": {"Cp": "cyclopentadienyl, C5H5"}, "face": "ε-TaN(10-11)", "about": "Part of a network of reactions for the thermal atomic layer deposition of TaN on itself. The slab was cut from the crystal at rev-vdW-DF2's lattice (a = 5.210, c = 2.913 Å), and is 9.2 Å thick, with its lowest 58% of atoms held and N outermost. In rev-vdW-DF2 it had the lowest surface energy of 12 endings with the film's own formula, of 4 low-index faces that aren't polar, each in its smallest cell. In rev-vdW-DF2's tests of this slab with Cl, CO and an adatom, a finer k-mesh than the energies' moved an energy of adsorption by up to 0.02 eV (0.7%), a wider cell (where the site was the same) by 0.006 eV (0.3%), and more held layers by 0.03 eV (1.1%), where the percentages are of those energies' mean size. Vibrations are taken on a rigid slab, so by the reduced mass the stretch of a bond to one of its N, other than H's, can be a quarter or more too low. The film is taken to be this form of the crystal, though it may grow in another, or be amorphous.", "method": "Plane-wave PAW DFT in our DFT code. rev-vdW-DF2 made the structures and vibrations, from starts that learned potentials proposed, and r²SCAN+rVV10, optB88-vdW and RPBE are single points on those structures. optB88-vdW is close kin to rev-vdW-DF2, so their agreement shows little, and RPBE has no dispersion, so it binds large fragments too weakly. A star marks what is adsorbed. Each fragment is alone in its cell on a clean face, where a film that grows is crowded and rough. Energies are electronic, with no zero-point energy unless they say so. The slab is Ta84N84, with its lowest 98 atoms held, in a cell of 1.96 nm² by 27.5 Å, with a dipole correction. Its k-mesh is 2×2 shifted for structures and 2×2 shifted for energies, which are extrapolated from a Gaussian smearing of 0.2 eV. Each energy had a search for lower electronic states. rev-vdW-DF2's also tested for a magnet, and the other methods have spin only where it found one. Wavenumbers are with the slab held still, so by the reduced mass the stretch of a bond to one of its atoms is too low, by up to about half where that atom is much the lighter. Reactants and products are each at their lowest found, and apart, from runs that aren't among those timed here. For a metal complex that any cycle doses, a whole silane, H2, O2, O3 and N2O, that is only among the forms in which it lands from the gas. Free molecules and solids were relaxed in rev-vdW-DF2 too, in cells and meshes of their own, and each method has one cutoff for them and the slab. Atoms count as bonded within 1.22 times the sum of their covalent radii plus 0.1 Å, and hollows of different stacking aren't told apart.", "search": "The learned potential PET-MAD began 18 scans and 40 guesses with the bonds half made, and refined the lowest, which it also tried at 24 other places. Another learned potential climbed from 32 copies of the lowest tops. A second search began from a low pose of TaH3Cp2* that DFT had relaxed. DFT tried 4 of the lowest paths, and a lower one may exist. Moves between sites and conformers are taken to be faster than the step. One calculator jumped between all these structures, which is the likely cause of any warning on its trajectory's energy.", "known_errors": ["Against 15 barriers of small molecules on Ru, Rh, Ir and NiAl, derived from measurements (three are those of functionals that match molecular beams, one of them RPBE), the mean absolute error was 0.41 eV (46% of the mean size) in rev-vdW-DF2, 0.50 (55%) in r²SCAN+rVV10, 0.35 (39%) in optB88-vdW and 0.16 (18%) in RPBE. On average rev-vdW-DF2 put the 7 from the gas 0.56 eV (77%) too low, the 5 splittings on the surface 0.29 eV (31%) too low and the 3 recombinations 0.28 eV (22%) too high. In rev-vdW-DF2, 29 differences between them of over 0.2 eV (0.87 on average) were 58% off, and 86% had the right sign. So rev-vdW-DF2 missed our pass mark (0.2 eV and 25%, with differences under 50% off and 85% right in sign). RPBE met it. Trends between faces are barely tested. No measured case had a halogen, a precursor or a large ligand, or was on Mo or a silicide.", "In all 26 whole reactions that were checked against tabulated enthalpies (of metal halides, carbonyls and RuO₄), all four methods put the way from the gaseous precursor to the film too far uphill, by a mean 1.6 to 1.9 eV a molecule (47% to 57% of the mean size). Their spread doesn't show this error, and how it's shared among the steps is unknown.", "A random 162 steps were searched again on PET-MAD alone, about three times as hard and from another seed. In rev-vdW-DF2 its top was over 0.1 eV lower (about 14% of a typical barrier) in 24, and that much higher in 11. Only 10 of the lower ones were converged saddles that lead to the products, and those were at most 0.5 eV lower.", "As a test of the program alone, VASP made r²SCAN+rVV10 single points on the same structures for 1099 steps of smaller fragments without spin. Its barriers differed from our DFT code's by a mean 0.004 eV (0.6% of their mean size), and by at most 0.03."], "outcome": "On the lowest proposed path DFT couldn't converge this step's saddle, so the barrier is only an estimate, which may be too high or too low. The top is no stationary point: DFT relaxed it with its reacting coordinates held where PET-MAD's path was highest, and with springs on any other bond within the adsorbate that was about to part. ", "reaction_energy_eV": {"rev-vdW-DF2": -1.28, "r²SCAN+rVV10": -1.4, "optB88-vdW": -1.2, "RPBE": -0.86, "range": "0.54 eV, 46% of their mean size (0.20 eV without RPBE)", "signs": "agree"}, "in_rev-vdW-DF2": {"apart": {"TaH3Cp2*": "Ta to 1 N and 2 Ta; C to 1 Ta (×3); C to 2 Ta; H to 2 Ta; H to 1 Ta", "TaH2Cp2*": "Ta to 2 N and 4 Ta; C to 2 Ta; C to 3 Ta; H to 1 Ta (×3); C to 1 Ta (×2)", "H*": "H to 2 Ta"}, "at_the_top": {"bonds_to_the_slab_Å": {"Ta1–N(s)": [2.01], "Ta1–Ta(s)": [2.98, 3.22], "C2–Ta(s)": [2.18], "C4–Ta(s)": [2.38, 2.53], "C6–Ta(s)": [2.47, 2.6, 2.79], "H7–Ta(s)": [2.21], "C8–Ta(s)": [2.24], "H22–Ta(s)": [2.19], "H23–Ta(s)": [1.95, 2.13], "H24–Ta(s)": [1.95]}, "own_bonds_Å": {"C2–C4": 1.56, "C4–C6": 1.51, "C6–C8": 1.46, "Ta1–C10": 2.33, "C2–C10": 1.55, "C8–C10": 1.51, "Ta1–C12": 2.4, "Ta1–C14": 2.4, "C12–C14": 1.43, "Ta1–C16": 2.42, "C14–C16": 1.42, "Ta1–C18": 2.45, "C16–C18": 1.43, "Ta1–C20": 2.44, "C12–C20": 1.43, "C18–C20": 1.42, "Ta1–H22": 1.86, "Ta1–H24": 1.96}, "bader_charge_e": -1.61, "bader_charges_e": {"Ta1": 1.91, "C2": -0.36, "C4": -0.41, "C6": -0.36, "C8": -0.26, "C10": -0.3, "C12": -0.16, "C14": -0.14, "C16": -0.17, "C18": -0.14, "C20": -0.13}, "work_function_eV": {"clean": 4.27, "with_it": 3.78}, "d_band_centre_of_the_bonded_atoms_when_clean_eV": 0.89, "largest_move_of_a_slab_atom_Å": 0.15, "wavenumbers_cm-1": "25 58 62 96 124 150 167 234 245 280 299 303 307 322 342 403 461 516 542 589 590 668 670 727 756 764 787 805 816 823 830 831 832 857 872 874 878 901 924 948 1001 1004 1006 1038 1053 1057 1058 1112 1131 1166 1178 1182 1224 1249 1282 1335 1351 1355 1367 1418 1419 1438 2619 2803 2934 2995 3040 3125 3135 3143 3151 3158"}}, "notes": ["Whatever has over nine atoms other than H is in a wider cell than the rest. Each energy is taken against its own cell's clean slab.", "Another path has a saddle in rev-vdW-DF2, at +0.71 eV from this top."], "doubts": ["Some of these results are doubtful; see the notes after them."], "notes_on_the_results": {"doubts": ["TaH3Cp2* has a ring that lies on the slab, and holds its Ta by only one carbon, so it's well on the way to splitting.", "TaH2Cp2* has a ring that lies on the slab, and holds its Ta by only one carbon, so it's well on the way to splitting.", "On PET-MAD the molecule broke as it landed in 28 of 112 tries, so it probably also has a faster way to split than this one."]}, "run_times": ["a search for a fragment's poses with the learned potential PET-MAD (192 atoms): 3,601 s on 16 vCPUs (Intel Xeon).", "a search for a step's saddles with the learned potential PET-MAD, 2 runs (192 atoms): 2,246 to 4,729 s each on 16 vCPUs (AMD EPYC, Intel Xeon).", "rev-vdW-DF2 search for a saddle and its ends in our DFT code, with the learned potential PET-MAD choosing the steps, 3 runs (192 atoms): 5,779 to 26,855 s each on 16 vCPUs (AMD EPYC, Intel Xeon).", "rev-vdW-DF2 relaxation of a slab in our DFT code (168 atoms): 202 s on 16 vCPUs (Intel Xeon).", "a run of our DFT code that needed more memory, 2 runs (168 to 192 atoms): 312 to 4,019 s each on 16 vCPUs (AMD EPYC, Intel Xeon).", "rev-vdW-DF2 single point on a slab in our DFT code, with a search for lower electronic states, 2 runs (168 to 192 atoms): 890 to 2,145 s each on 32 vCPUs (AMD EPYC, Intel Xeon).", "r²SCAN+rVV10 single point on a slab in our DFT code, with a search for lower electronic states, 2 runs (168 to 192 atoms): 625 to 1,000 s each on 16 vCPUs (AMD EPYC, Intel Xeon).", "optB88-vdW single point on a slab in our DFT code, with a search for lower electronic states, 2 runs (168 to 192 atoms): 496 to 662 s each on 16 vCPUs (Intel Xeon).", "RPBE single point on a slab in our DFT code, with a search for lower electronic states, 2 runs (168 to 192 atoms): 242 to 431 s each on 16 vCPUs (Intel Xeon).", "rev-vdW-DF2 single point on a slab in our DFT code, with a search for lower electronic states (168 atoms): 192 s on 16 vCPUs (AMD EPYC).", "searches for saddles and their ends with a learned potential, and not DFT (192 atoms): 36 s on one shared H100.", "rev-vdW-DF2 force constants of an adsorbate by finite differences in our DFT code, 4 runs (192 atoms): 3,981 to 13,859 s each on 16 vCPUs (AMD EPYC, Intel Xeon)."]}